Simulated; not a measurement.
{"formula": "Sr3CoTi2O9", "space_group": "P-3m1", "property": "orbital make-up of the electronic states", "method": {"name": "r²SCAN+U (U = 2.3 eV on Co and 1.4 eV on Ti), with Löwdin's projections of the states", "program": "our DFT code", "known_error": "In our tests on eleven compounds of Cr to Ni, VASP's U, which acts on other orbitals than our DFT code's, gave the d states 1 to 9 points more of the valence edge, in one made the lowest empty state another band's, and moved the d states' centre up by up to 0.4 eV and the anion's p down by up to 0.6 in the five where those were compared, while another choice of orbitals often changes a share by 10 to 60% of itself."}, "notes": ["Our DFT code projects the states on free atoms' orbitals, made orthogonal by Löwdin's method, and our own script averages over energy, so counts and shares are approximate.", "A shell's centre is the mean energy of the middle 80% of its filled states, over all its element's atoms, and its marks are the means around their 10% and 90% points. Its count includes its share of the bonds, so a formally empty shell has one too.", "What a shell has below the lowest energy that is counted, as in the 2s bands of N, O and F, is left out, so its count can be short.", "Energies are from the valence-band top, and states are counted down to −12 eV. A shell may have gaps between its marks, so its centre is a mean and needn't be a level. Weight in a distant band can pull a mark far out, and the centre too.", "The U lowers the filled states of the shell that it acts on and raises the empty ones, so these figures depend on its size.", "The shares of the highest filled and the lowest empty state are means over any states that are degenerate with them. Those within 0.3 eV can differ, since a flatter band nearby can outweigh that state.", "The rest of the states lies in shells that aren't named, such as most elements' outer s, or in no orbital, as between the atoms. Most metals' empty p shells aren't projected on, so their neighbours' counts and shares take in part of that weight.", "The empty d shell of Sr is projected on for the shares, and not for the counts.", "The d shell of Sr is wide enough to take in part of the neighbours' states, so its weight in the filled states can be too high.", "The remaining notes are on the crystal's structure and ground state.", "In our tests on oxides, the gap in r²SCAN with a U missed measured ones by 0.5 eV on average, and was about as often too wide as too narrow.", "r²SCAN+U can choose the wrong magnetic order, or give one to a crystal that really has none."], "caution": "The crystal's structure or ground state is in some doubt; see the notes after the results.", "values": {"filled_shells": {"Co 3d": {"electrons_per_atom": 6.9, "centre_eV": -3.92, "lower_mark_eV": -5.5, "upper_mark_eV": -0.9}, "Ti 3d": {"electrons_per_atom": 2.0, "centre_eV": -3.43, "lower_mark_eV": -4.9, "upper_mark_eV": -1.7}, "O 2p": {"electrons_per_atom": 5.1, "centre_eV": -2.38, "lower_mark_eV": -4.7, "upper_mark_eV": -0.6}}, "shares_within_0.3_eV_of_the_valence_band_top_percent": {"O 2p": 97, "Sr 4d": 2, "the rest": 1}, "shares_within_0.3_eV_of_the_conduction_band_bottom_percent": {"Co 3d": 71, "O 2p": 20, "Ti 3d": 6, "Sr 4d": 1, "the rest": 2}, "shares_of_the_highest_filled_state_percent": {"O 2p": 99, "the rest": 1}, "shares_of_the_lowest_empty_state_percent": {"Co 3d": 72, "O 2p": 14, "Ti 3d": 11, "Sr 4d": 2, "the rest": 1}}, "structure": {"cell": {"a": 5.451, "c": 6.68}, "sites": [["Sr", "1a", 0, 0, 0], ["Sr", "2d", "1/3", "2/3", 0.3374], ["Co", "1b", 0, 0, 0.5], ["Ti", "2d", "1/3", "2/3", 0.829], ["O", "3e", 0.5, 0, 0], ["O", "6i", 0.1631, 0.8369, 0.6624]], "relaxed_in": "r²SCAN+U (U = 2.3 eV on Co and 1.4 eV on Ti)", "starting_structure": "a calculated one from the Alexandria database"}, "ground_state": {"method": "r²SCAN+U", "program": "our DFT code", "energy_above_hull_meV_per_atom": 24, "magnetic_order": "antiferromagnetic"}, "notes_on_the_results": {"notes": ["The remaining notes are on the crystal's structure and ground state.", "The electrons with a U may settle in several states, and this is the lowest that a search found in this cell."]}, "run_times": {"this_property": ["Our DFT code, r²SCAN+U single point with density of states, 2 runs (30 atoms, 80 k-points, 704-point k-mesh for the density of states, spin-polarised): 5.0 to 6.0 min each on 16 vCPUs (AMD EPYC).", "Of these, the runs added for the analysis of the shells (methods run: r²SCAN+U) used 79 vCPU-minutes.", "Of these, the runs added for the analysis of the band edges (methods run: r²SCAN+U) used 96 vCPU-minutes.", "A calculation may also rest on runs that weren't added for it."]}}